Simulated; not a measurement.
{"formula": "Hf5Pd9P7", "space_group": "Amm2", "property": "plasma frequency and Fermi velocity", "method": {"name": "r²SCAN", "program": "The DFT code and BoltzTraP2 26.3.1", "known_error": "In our tests on 28 metals, its plasma frequencies missed the measured ones by 13% in the median and were mostly too high, most of all in the magnets Fe and FeSn, at 1.7 and 2.6 times the measured."}, "notes": ["BoltzTraP2 interpolated the bands from 290 irreducible k-points. The sums over the Fermi surface are at 300 K, without spin–orbit coupling. The plasma frequency is Drude's, unscreened. All electrons are taken to have one mean free path λ, which isn't calculated. Correlations that make electrons heavier are left out."], "values": {"plasma_frequency_eV": 1.46, "rms_fermi_velocity_1e5_m_per_s": 2.22, "resistivity_times_mean_free_path_1e-16_ohm_m2": 57.2, "lowest_plasma_frequency_eV": 0.96, "highest_plasma_frequency_eV": 1.67, "resistivity_times_mean_free_path_along_best_axis_1e-16_ohm_m2": 45.0, "resistivity_times_mean_free_path_along_worst_axis_1e-16_ohm_m2": 104}, "structure": {"cell": {"a": 3.772, "b": 26.535, "c": 6.517}, "sites": [["Hf", "2a", 0, 0, 0], ["Hf", "4d", 0, 0.0882, 0.3804], ["Hf", "4e", 0.5, 0.2295, 0.7689], ["Pd", "2b", 0.5, 0, 0.3559], ["Pd", "4d", 0, 0.1413, 0.8179], ["Pd", "4d", 0, 0.1963, 0.4382], ["Pd", "4e", 0.5, 0.059, 0.7313], ["Pd", "4e", 0.5, 0.1562, 0.1595], ["P", "2a", 0, 0, 0.6035], ["P", "4d", 0, 0.2155, 0.0566], ["P", "4e", 0.5, 0.0673, 0.0963], ["P", "4e", 0.5, 0.1439, 0.5747]], "relaxed_in": "r²SCAN", "starting_structure": "a measured one from the Crystallography Open Database"}, "ground_state": {"method": "r²SCAN", "program": "dft", "energy_above_hull_meV_per_atom": 7, "magnetic_order": "none"}, "notes_on_the_results": {"notes": ["The plasma frequency is 1.67 eV along c, 1.64 along a and 0.96 along b, with a root mean square of 1.46. On their own k-mesh, these sums have 0.26 states per eV and atom at the Fermi level.", "The resistivity times λ is 45.0 × 10⁻¹⁶ Ω m² along c, 48.5 along a and 104 along b, with a harmonic mean of 57.2."]}, "run_times": {"this_property": ["r²SCAN single point with band energies, 5 runs (21 atoms, 144 k-points): from 43 s (bands at 56 k-points) to 2.7 min (bands at 320 k-points) on 16 vCPUs, summing to 8.4 min.", "BoltzTraP2, band interpolation and Boltzmann transport, 3 runs (21 atoms, 7 bands): from 2 s (56 irreducible k-points) to 3 s (290 irreducible k-points) on 4 vCPUs (Intel Xeon), summing to 7 s.", "Together these used 2.3 vCPU-hours."]}}